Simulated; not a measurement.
{"formula": "La3Mg4Ge4", "space_group": "Immm", "property": "magnetic ground state among collinear orders", "method": {"name": "r²SCAN", "program": "dft", "known_error": "On metals with no moment on V to Ni or in an f shell in our tests, it told rightly whether a magnet has a net moment or is an antiferromagnet in 4 of 7, gave moments to 7 of 18 that have no magnetic order, and made weak magnets' moments several times too large. Its competing phases and elements may have used any of our builds. Put on one zero, their energies agreed within 0.13 meV per atom in nine of ten, but about one magnetic run in fifty ended in another state."}, "notes": ["The moments are spins alone, and a site's is that within a sphere whose radius is about 0.4 of its atom's shortest bond.", "A label such as La2 counts that element's sites, in the structure's order.", "The polarisation is averaged over about 0.1 eV."], "caution": "Some of these results are doubtful; see the notes after them.", "structure": {"cell": {"a": 4.301, "b": 8.298, "c": 14.761}, "sites": [["La", "2a", 0, 0, 0], ["La", "4j", 0.5, 0, 0.3955], ["Mg", "8l", 0, 0.3125, 0.324], ["Ge", "4h", 0, 0.2254, 0.5], ["Ge", "4i", 0, 0, 0.2318]], "relaxed_in": "r²SCAN", "starting_structure": "a calculated one from the Alexandria database"}, "values": {"magnetic_order": "ferromagnetic", "kind_of_order_is_decided_in_this_method": false, "net_moment_μB_per_formula_unit": 0.71, "magnetisation_T": 0.031, "site_moments_μB": {"La2": 0.06}, "spin_polarisation_at_fermi_level_percent": 29, "list_of_orders": [{"order": "parallel spins", "energy_meV_per_magnetic_atom": 0}, {"order": "no moments", "energy_meV_per_magnetic_atom": 9.3}]}, "ground_state": {"method": "r²SCAN", "program": "dft", "energy_above_hull_meV_per_atom": 34}, "notes_on_the_results": {"notes": ["By their coarse meshes of k-points, the list's energies can be several meV off.", "The magnetic order is undecided, since a rougher run with opposed spins, which are slight within the atomic spheres, ended near or below parallel spins and wasn't followed up. The values are for the lowest of the other states. DFT often gives a metal weak moments that the real one lacks, so this one's may not be real.", "No state is clearly lower than this one, of those found from seven collinear starts. The list's distances and energies, per magnetic atom, are from rougher runs with fewer k-points, on the structure relaxed from parallel spins. With the full k-points, and relaxed only where that promised a gain, the best other state lies 10.2 meV per magnetic atom higher. Most of the moment lies outside the spheres of the atoms that count as magnetic, so these energies aren't couplings between those atoms' spins. One rougher run, whose opposed spins are slight within the atomic spheres, ended 3.3 meV per magnetic atom above parallel spins, and isn't counted among the other states. So parallel spins may lead by less or not at all. The atoms that count as magnetic here are 2/3 of the La."]}}